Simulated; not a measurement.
{"formula": "NaSbP2S6", "space_group": "P2_1", "property": "relaxed structure and formation energy", "method": {"name": "r²SCAN", "program": "dft", "known_error": "On compounds other than oxides and halides in our tests, it missed measured formation enthalpies by 0.06 eV per atom and volumes by 1.6% on average. Its competing phases and elements may have used any of our builds. Put on one zero, their energies agreed within 0.13 meV per atom in nine of ten, but about one magnetic run in fifty ended in another state."}, "notes": ["A learned potential took the relaxation's first steps, and DFT finished it. No distortion of lower symmetry was looked for, except any that an order of spins or orbitals brings, so the crystal may be unstable against one.", "The values with spin–orbit coupling rest on a further run, with no atom moved. All the others leave it out.", "The hull is built from a list of measured and predicted phases of these elements, in the same method. Most of those were relaxed by a learned potential and then loosely by DFT, which in a few left the potential's cell as it was.", "A label such as P1 counts that element's sites, in the structure's order.", "The formation energy is relative to bcc Na, rhombohedral Sb, black P (measured enthalpies usually start from red P or else from white P, which lies higher) and orthorhombic S₈.", "The gap in r²SCAN is typically 20 to 30% too narrow, by our tests.", "With spin–orbit coupling a gap in r²SCAN is usually too narrow, so it needn't be nearer the real one than the gap without."], "structure": {"cell": {"a": 6.549, "b": 7.71, "c": 9.41, "beta": 92.62}, "sites": [["Na", "2a", 0.1883, 0, 0.0081], ["Sb", "2a", 0.3212, 0.7017, 0.4801], ["P", "2a", 0.1911, 0.2905, 0.3151], ["P", "2a", 0.3149, 0.5007, 0.1788], ["S", "2a", 0.0685, 0.7016, 0.7748], ["S", "2a", 0.1027, 0.6887, 0.1935], ["S", "2a", 0.159, 0.4057, 0.5131], ["S", "2a", 0.3765, 0.3974, -0.0047], ["S", "2a", 0.4083, 0.0976, 0.3245], ["S", "2a", 0.4341, 0.0771, 0.6943]], "relaxed_in": "r²SCAN", "before_relaxation": {"source": "a calculated one from the Materials Project", "space_group": "P2_1", "cell": {"a": 6.643, "b": 7.703, "c": 9.604, "beta": 93.39}, "sites": [["Na", "2a", 0.1973, 0, 0.0073], ["Sb", "2a", 0.3123, 0.7175, 0.4838], ["P", "2a", 0.1899, 0.3007, 0.3187], ["P", "2a", 0.3057, 0.5162, 0.1858], ["S", "2a", 0.0679, 0.707, 0.7691], ["S", "2a", 0.0923, 0.7023, 0.2], ["S", "2a", 0.1577, 0.4151, 0.5135], ["S", "2a", 0.3653, 0.4171, 0.0037], ["S", "2a", 0.4088, 0.1091, 0.327], ["S", "2a", 0.4451, 0.0936, 0.6885]]}}, "values": {"formation_energy_eV_per_atom": -0.523, "energy_above_hull_meV_per_atom": 5, "cohesive_energy_eV_per_atom": 3.33, "band_gap_eV": 2.46, "gap_is_direct": false, "least_direct_gap_eV": 2.5, "density_g_per_cm3": 2.79, "volume_Å3_per_atom": 23.73, "magnetic_order": "none", "formation_energy_with_spin_orbit_eV_per_atom": -0.52, "band_gap_with_spin_orbit_eV": 2.34, "least_direct_gap_with_spin_orbit_eV": 2.42, "dimensions_of_bonding": 3, "is_polar": true, "nearest_neighbours_Å": {"P–S": 1.96, "Sb–S": 2.53, "Na–S": 2.96}, "neighbours": {"Na": "8 S at 2.96 to 3.48 Å [1 more S at 3.78 Å]", "Sb": "5 S (3 at 2.53 to 2.62 and 2 at 3.00 to 3.29 Å) [2 more S at 3.44 to 3.52 Å]", "P1": "3 S (1 at 1.99, 1 at 2.06 and 1 at 2.08 Å) and 1 P at 2.24 Å", "P2": "3 S (1 at 1.96, 1 at 2.02 and 1 at 2.07 Å) and 1 P at 2.24 Å", "S1 and S2": "1 P at 1.99 to 2.02 Å, 2 Na at 3.00 to 3.25 Å and 1 Sb at 3.00 to 3.29 Å", "S3": "1 P at 2.08 Å and 1 Sb at 2.54 Å (P–S–Sb 102°)", "S4": "1 P at 1.96 Å and 2 Na at 2.96 and 3.31 Å", "S5 and S6": "1 P at 2.06 to 2.07 Å, 1 Sb at 2.53 to 2.62 Å (P–S–Sb 88 to 105°) and 1 Na at 3.33 to 3.48 Å"}, "shortest_distances_of_other_pairs_Å": {"Sb–P": 3.23, "Na–P": 3.66}, "lowest_mixture_of_other_formulas": [{"formula": "SbPS4", "space_group": "P-1", "share_of_atoms": 0.6, "formation_energy_eV_per_atom": -0.325, "structure_is_from": "the Materials Project"}, {"formula": "Na4P2S6", "space_group": "C2/m", "share_of_atoms": 0.3, "formation_energy_eV_per_atom": -1.012, "structure_is_from": "the Materials Project"}, {"formula": "PS", "space_group": "P2_1/c", "share_of_atoms": 0.1, "formation_energy_eV_per_atom": -0.194, "structure_is_by_analogy": true}], "energy_above_that_mixture_meV_per_atom": -5}, "notes_on_the_results": {"notes": ["Through its 8 S, Na shares edges with 2 Na and 2 P, and corners with 2 Na, 6 Sb and 4 P. Through its 5 S, Sb shares an edge with 1 P, and corners with 6 Na and 3 P. Through its 3 S, P1 shares an edge with 1 Na, and corners with 1 Na and 3 Sb. Through its 3 S, P2 shares edges with 1 Na and 1 Sb, and corners with 3 Na.", "The crystal lies 5 meV per atom above another structure of this formula, one from the Materials Project in space group P2_1/c. That structure has a formation energy of −0.529 eV per atom and 23.2 Å³ per atom, and is listed with 40 atoms in its primitive cell. On its own mesh of k-points, that structure's gap is 2.3 eV in r²SCAN. The Materials Project or the COD lists a sample in that space group.", "The PS in the mixture lies 30 meV per atom below a measured form, which is in space group C2/c (COD 2106562).", "The relaxed crystal is itself among the listed phases, one from the Materials Project, and the Materials Project or the COD lists a sample in its space group.", "No moments survive from a start with parallel spins.", "The band gap is indirect, from the zone-boundary point k = (0.5, 0, 0) to a point near k = (0.11, 0, 0.11). The least direct gap lies at a point near k = (0.43, 0, 0). Here k is in the reciprocal axes of the conventional cell."]}, "run_times": {"relaxation_and_ground_state": ["The learned potential PET-MAD, first guess at the structure, which DFT may not use (20 atoms): 12 s on 4 vCPUs (AMD EPYC).", "r²SCAN single point, 2 runs (20 atoms): 10 s (12 k-points) and 35 s (24 k-points, spin-polarised) on 4 vCPUs (AMD EPYC).", "r²SCAN single point (20 atoms, 80 k-points): 12 s on 16 vCPUs (AMD EPYC).", "r²SCAN relaxation (20 atoms, 24 k-points, 9 steps): 21 s on 16 vCPUs (AMD EPYC).", "r²SCAN single point with band energies, 2 runs (20 atoms, 24 k-points): 12 s (bands at 26 k-points) and 40 s (bands at 73 k-points) on 16 vCPUs (AMD EPYC).", "r²SCAN single point with band energies (20 atoms, 24 k-points, bands at 10 k-points): 23 s on 4 vCPUs (AMD EPYC).", "r²SCAN+SOC single point with band energies, 2 runs (20 atoms, 12 k-points): 29 s (bands at 17 k-points) and 32 s (with a search for the band edges over many further k-points) on 16 vCPUs (AMD EPYC).", "Together these used 44 vCPU-minutes."]}}